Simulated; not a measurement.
{"formula": "Na2CoGeO4", "space_group": "Pc", "property": "surface energy and band edges", "of": {"face": "(1 0 -1)", "terminations": ["O, with 2 O at 0.28 Å beneath it as cut", "O, with Na2CoGe at 1.80 Å beneath it as cut"]}, "method": {"name": "r²SCAN+U (U = 2.3 eV on Co) on a slab", "program": "dft"}, "notes": ["The cut parts a slightly buckled plane of atoms, and a face that ends in the whole plane can have very different values.", "The cut breaks 12.4 Na–O (2.25 to 3.03 Å) and 5.0 Co–O (1.96 to 1.98 Å) bonds per nm², for the two new faces together.", "The slab's two sides differ, so its energy and stress are their means, and any pair of numbers is in the order of the terminations.", "With a U, the d or f electrons at a face may have several states, and no other was sought.", "The slab is bare and stoichiometric. A learned potential (PET-OMat) chose its cut.", "The remaining notes are on the crystal's structure and ground state.", "In our tests on oxides, the gap in r²SCAN with a U missed measured ones by 0.5 eV on average, and was about as often too wide as too narrow.", "r²SCAN+U can choose the wrong magnetic order, or give one to a crystal that really has none."], "caution": "Some of these results are doubtful; see the notes after them.", "structure": {"cell": {"a": 5.318, "b": 5.614, "c": 8.913, "beta": 126.6}, "sites": [["Na", "2a", 0, 0.1773, 0], ["Na", "2a", 0.2577, 0.3216, 0.7552], ["Co", "2a", 0.7618, 0.3154, 0.2482], ["Ge", "2a", 0.5208, 0.1834, 0.5024], ["O", "2a", 0.1774, 0.2947, 0.2971], ["O", "2a", 0.4613, 0.1194, 0.0269], ["O", "2a", 0.6357, 0.3431, 0.7049], ["O", "2a", 0.825, 0.2059, 0.4776]], "relaxed_in": "r²SCAN+U (U = 2.3 eV on Co)", "starting_structure": "a measured one from the Crystallography Open Database", "slab": {"atoms": 48, "thickness_A": 16.0, "surface_cell": {"a": 5.61, "b": 7.16, "gamma": 90.0}}}, "values": {"mean_surface_energy_J_per_m2": null, "ionisation_energy_eV": null, "electron_affinity_eV": null}, "ground_state": {"method": "r²SCAN+U", "program": "dft", "energy_above_hull_meV_per_atom": 0, "magnetic_order": "ferromagnetic", "kind_of_order_is_decided_in_this_method": false}, "notes_on_the_results": {"notes": ["Those differ slightly, which adds to the error of any difference between the runs, and can by itself fail a check.", "As cut, the slab has an electric field inside, from a polar cut or from charge that passes between its sides, and it wasn't relaxed. Another termination of this face needn't have one. Such a field tilts a slab's levels, and makes its energy depend on its thickness. So its figures are unreliable, and none is given as a value.", "The remaining notes are on the crystal's structure and ground state.", "The magnetic order is undecided, since the lowest states are too close to rank with confidence.", "The gap depends on the order: in r²SCAN+U and on the same k-points, another state, with opposed spins and no net moment, has a gap that is 0.16 eV wider."], "on_the_method": {"known_error": "None applies, since it gives no value."}}, "run_times": {"this_property": ["The learned potential PET-OMat, first guess at the structure, which DFT may not use (16 atoms): 8 s on 4 vCPUs (AMD EPYC).", "The learned potential PET-OMat, screening and relaxations of candidate slabs, 5 runs: from 12 s (at most 96 atoms) to 6.6 min (at most 96 atoms, 14 faces) on 16 vCPUs (AMD EPYC), summing to 18 min.", "r²SCAN+U relaxation in a fixed cell, 6 runs (spin-polarised): from 26 s (16 atoms, 60 k-points, 5 steps) to 9.6 min (160 atoms, 4 k-points, cell with vacuum, 8 steps) on 16 vCPUs (AMD EPYC), summing to 23 min.", "r²SCAN+U single point, 4 runs (16 atoms, spin-polarised): from 28 s (72 k-points) to 35 s (60 k-points) on 4 vCPUs (AMD EPYC), summing to 2.1 min.", "r²SCAN+U single point, 18 runs (spin-polarised): from 18 s (32 atoms, 36 k-points) to 30 min (96 atoms, 40 k-points, cell with vacuum) on 16 vCPUs (AMD EPYC), summing to 1.8 h.", "r²SCAN+U single point, 2 runs (176 atoms, spin-polarised, cell with vacuum): 16 min (4 k-points) and 1.9 h (33 k-points) on 32 vCPUs.", "r²SCAN+U single point with band energies, 2 runs (spin-polarised, cell with vacuum): 2.1 min (48 atoms, 12 k-points, bands at 29 k-points) and 11 min (160 atoms, 6 k-points, bands at 14 k-points) on 16 vCPUs (AMD EPYC).", "r²SCAN+U single point with band energies (16 atoms, 36 k-points, bands at 1 k-point, spin-polarised): 25 s on 4 vCPUs (AMD EPYC).", "HSE06 single point with band energies (16 atoms, 36 k-points, bands at 2 k-points, spin-polarised): 53 s on 16 vCPUs (AMD EPYC).", "HSE06 single point (32 atoms, 6 k-points, spin-polarised, cell with vacuum): 78 min on 16 vCPUs (AMD EPYC).", "HSE06 single point, out of memory (96 atoms, 4 k-points, spin-polarised, cell with vacuum): 83 s on 32 vCPUs (AMD EPYC).", "r²SCAN+U single point, with its SCF unconverged (96 atoms, 6 k-points, spin-polarised, cell with vacuum): 31 min on 16 vCPUs (AMD EPYC).", "r²SCAN+U single point (96 atoms, 6 k-points, spin-polarised, cell with vacuum): 75 min on 32 vCPUs (AMD EPYC).", "Together these used 181 vCPU-hours.", "These runs were for 6 cuts of its faces together."]}}